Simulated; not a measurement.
{"formula": "Ni5Cu2Ga2", "space_group": "C2/m", "property": "orbital make-up of the electronic states", "method": {"name": "r²SCAN, with Löwdin's projections of the states", "program": "our DFT code", "known_error": "In our tests on 61 crystals, our DFT code and VASP agreed within 0.05 eV on a centre and 1 point on a share nine times in ten, but another choice of orbitals often changes a share by 10 to 60% of itself, and typically moves a centre by 0.1 eV, or by 0.3 for an early metal's d and 0.7 for a metal's p."}, "notes": ["Our DFT code projects the states on free atoms' orbitals, made orthogonal by Löwdin's method, and our own script averages over energy, so counts and shares are approximate.", "A shell's centre is the mean energy of the middle 80% of its filled states, over all its element's atoms, and its marks are the means around their 10% and 90% points. Its count includes its share of the bonds, so a formally empty shell has one too.", "Energies are from the Fermi level, and states are counted down to −12 eV, or −17 for Ga 4s and Ga 4p. A shell may have gaps between its marks, so its centre is a mean and needn't be a level. Weight in a distant band can pull a mark far out, and the centre too.", "Densities of states are of both spins, and are converged to about 5%, except beside narrow peaks and in dips. Those at the Fermi level are averaged over about 0.1 eV, so beside a steep edge they take in its tail.", "The rest of the states lies in shells that aren't named, such as most elements' outer s, or in no orbital, as between the atoms. Most metals' empty p shells aren't projected on, so their neighbours' counts and shares take in part of that weight."], "structure": {"cell": {"a": 10.794, "b": 3.622, "c": 5.484, "beta": 107.91}, "sites": [["Ni", "2a", 0, 0, 0], ["Ni", "4i", 0.2183, 0, 0.3287], ["Ni", "4i", 0.3386, 0, 0.0055], ["Cu", "4i", 0.442, 0, 0.6658], ["Ga", "4i", 0.1272, 0, 0.6878]], "relaxed_in": "r²SCAN", "starting_structure": "a calculated one from the Alexandria database"}, "values": {"filled_shells": {"Ni 3d": {"electrons_per_atom": 8.9, "centre_eV": -1.77, "lower_mark_eV": -3.7, "upper_mark_eV": -0.5}, "Cu 3d": {"electrons_per_atom": 9.7, "centre_eV": -3.27, "lower_mark_eV": -4.5, "upper_mark_eV": -1.6}, "Ga 4s": {"electrons_per_atom": 1.3, "centre_eV": -7.56, "lower_mark_eV": -10.1, "upper_mark_eV": -2.8}, "Ga 4p": {"electrons_per_atom": 2.6, "centre_eV": -4.29, "lower_mark_eV": -7.6, "upper_mark_eV": -1.4}}, "states_at_the_fermi_level_per_eV_per_atom": 0.64, "mean_states_per_eV_per_atom_in_ranges_from_the_fermi_level": {"−1.5 to 0 eV": 1.67, "−0.3 to 0 eV": 0.8, "0 to 0.3 eV": 0.51, "0 to 1.5 eV": 0.39}, "shares_at_the_fermi_level_percent": {"Ni 3d": 77, "Ga 4p": 8, "Cu 3d": 5, "Ga 4s": 2, "the rest": 8}, "states_at_the_fermi_level_per_eV_per_atom_of_its_element": {"Ni 3d": 0.89, "Cu 3d": 0.13, "Ga 4s": 0.068, "Ga 4p": 0.24}}, "ground_state": {"method": "r²SCAN", "program": "our DFT code", "energy_above_hull_meV_per_atom": 81, "magnetic_order": "none"}, "notes_on_the_results": {"notes": ["Within 1.5 eV of the Fermi level the density of states, per eV and atom and averaged over about 0.1 eV, is highest (2.33) at −0.75 eV. Within 1.5 eV of the Fermi level it is lowest (0.29) at +1.35 eV."]}, "run_times": {"this_property": ["Our DFT code, r²SCAN single point with density of states (9 atoms, 700 k-points, 4,693-point k-mesh for the density of states): 63 s on 16 vCPUs (AMD EPYC)."]}}